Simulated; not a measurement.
{"formula": "K2CuF8", "space_group": "C2/m", "property": "effective masses", "method": {"name": "r²SCAN without spin–orbit coupling or phonons, as the bare bands' conductivity masses, averaged over each edge's carriers at 300 K", "program": "The DFT code and BoltzTraP2 26.3.1"}, "notes": ["A carrier's mass is the harmonic mean over directions.", "The distance to the next band is the least at one k-point, among the states within 0.1 eV of the edge.", "A density-of-states mass is that of one band with both spins which would hold as many carriers.", "The moments are held in their order, which a real crystal may have lost at 300 K. Another order, even of nearly the same energy, can halve or double a heavy mass.", "Values are capped at 50 mₑ. A heavier mass is only rough, and the interpolation's noise can make it far too light.", "Coordinates of k are in the reciprocal axes of the conventional cell.", "The remaining notes are on the crystal's structure and ground state.", "r²SCAN can choose the wrong magnetic order, or give one to a crystal that really has none."], "caution": "Some of these results are doubtful; see the notes after them.", "values": {"electron_mass_mₑ": 4.1, "electron_masses_by_direction_mₑ": {"along b": 1.9, "at 2° from c": 5.0, "at 2° from the normal to the bc plane": "over 50"}, "electron_density_of_states_mass_mₑ": 5.3, "effective_density_of_conduction_states_at_300_K_per_cm3": 3.1e+20, "conduction_bottom_at": "zone-boundary point k = (0.5, 0.5, 0)", "distance_to_the_next_conduction_band_of_its_spin_eV": 2.0, "distance_to_the_conduction_bottom_of_the_other_spin_eV": 0.53, "hole_mass_mₑ": 38, "hole_masses_by_direction_mₑ": {"along b": 16, "at 2° from the normal to the bc plane": "over 50", "at 2° from c": "over 50"}, "hole_density_of_states_mass_mₑ": 19, "effective_density_of_valence_states_at_300_K_per_cm3": 2e+21, "valence_top_at": "near k = (0, 0.51, 0.5)", "distance_to_the_next_valence_band_of_its_spin_eV": 0.61, "distance_to_the_valence_top_of_the_other_spin_eV": 0.5}, "structure": {"cell": {"a": 10.052, "b": 5.389, "c": 6.974, "beta": 116.49}, "sites": [["K", "4i", 0.2475, 0, 0.7241], ["Cu", "2a", 0, 0, 0], ["F", "4i", 0.1562, 0, 0.293], ["F", "4i", 0.4827, 0, 0.39], ["F", "8j", 0.0956, 0.231, 0.9304]], "relaxed_in": "r²SCAN", "starting_structure": "a calculated one from the Alexandria database"}, "ground_state": {"method": "r²SCAN", "program": "dft", "energy_above_hull_meV_per_atom": 46, "magnetic_order": "ferromagnetic", "kind_of_order_is_decided_in_this_method": false}, "notes_on_the_results": {"notes": ["Electrons, whose edge lies at the zone-boundary point k = (0.5, 0.5, 0): 1.90 mₑ along b, 4.97 at 2° from c and 100 at 2° from the normal to the bc plane, with a harmonic mean of 4.07. Their density-of-states mass, that of one band with both spins which would hold as many carriers as all their valleys do, is 5.33 mₑ. At the edge's own wavevector, the next band of its spin lies 2.16 eV higher. Among the states within 0.1 eV of the edge, that vertical distance falls to about 2.00 eV. The other spin's edge lies about 0.53 eV higher.", "The valence band comes within 0.02 eV of its top at the zone-boundary point k = (0.5, 0.5, 0) too.", "Holes, whose edge lies at a point near k = (0, 0.51, 0.5): 15.8 mₑ along b, 110 at 2° from the normal to the bc plane and 150 at 2° from c, with a harmonic mean of 38.2. Their band comes within 0.02 eV of that edge at the zone-boundary point k = (0.5, 0.5, 0), where the gap counts as direct. Their density-of-states mass, that of one band with both spins which would hold as many carriers as all their valleys do, is 18.5 mₑ. At the edge's own wavevector, the next band of its spin lies 0.67 eV lower. Among the states within 0.1 eV of the edge, that vertical distance falls to about 0.61 eV. The other spin's edge lies about 0.50 eV lower.", "The gap of these bands, 0.58 eV, is well under HSE06's, 2.31, but HSE06 can overstate the gaps of such compounds, so either may be the nearer.", "The real crystal may be a metal, without these band edges.", "The remaining notes are on the crystal's structure and ground state.", "The magnetic order is undecided, since the lowest states are too close to rank with confidence.", "The gap depends on the order: in r²SCAN and on the same k-points, another state, with opposed spins and no net moment, has a gap that is 0.12 eV wider.", "Without a U, the gap in r²SCAN of a compound with moments on an open d shell can be several times too narrow."], "on_the_method": {"known_error": "We have no test on magnets or on bands as narrow as its electrons' and holes', whose masses depend strongly on the functional, and whose real carriers often hop as small polarons."}}, "run_times": {"this_property": ["r²SCAN single point with band energies, 6 runs (11 atoms, 240 k-points, spin-polarised): from 13 s (bands at 86 k-points) to 38 s (bands at 320 k-points) on 16 vCPUs (Intel Xeon), summing to 2.5 min.", "BoltzTraP2, band interpolation and Boltzmann transport (11 atoms, 2 bands, 486 irreducible k-points): 7 s on 4 vCPUs (AMD EPYC).", "Together these used 41 vCPU-minutes."]}}